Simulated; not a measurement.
{"material": "amorphous Ti₅₅Zr₄₅ oxide", "family": "amorphous high-κ oxides", "design": {"base": "Zr", "second": "Ti", "second_percent": 55, "third": null, "third_percent": 0, "fourth": null, "fourth_percent": 0, "nitrogen": 0}, "nominal_atomic_percent": {"O": 66.67, "Ti": 18.33, "Zr": 15.0}, "method": "One cell of this glass, which learned potentials quenched from the melt and DFT then relaxed. One cell's values scatter about the glass's. Springs kept the hot anions from pairing. So fast a quench leaves more disorder than a real glass has, and the composition may really crystallise or unmix. VASP then calculated the cells in r²SCAN+rVV10 at one k-point, without spin. A cell counts as relaxed if no force is over 0.15 eV/Å. A learned potential proposes how the ions follow a strain or a field, and directions in which it slides are pinned. That can leave one cell's modulus a fifth too high. The moduli are Voigt's averages, an upper bound. Neighbours are counted within 1.32 times the cation's usual distance to its three nearest anions, and their means are over the cations. The mean bond length averages each kind of bond's median. The formation energy is from the elements' crystals and molecules, whose runs had their own cutoff and k-meshes, with no correction. The electrons' responses are plain r²SCAN's. The spectrum is of independent electrons on a finer mesh, with the empty bands raised by HSE06's shift. Tauc's line is fitted where α is 30,000 to 200,000 per cm, and no gap is given where it ends well below the cells' lowest transitions. The index is at 633 nm, from ε∞ in a finite field, with that spectrum's dispersion.", "check_against_measurements": {"summary": "Against measurements on dense films and bulk glasses of oxides and oxynitrides, this method's mean error, and its root-mean-square error in a change, were: density 1% low and 5% (45 cases); Young's modulus 18% low and 21% (29 cases); index 1% high and 3% (34 cases); dielectric constant κ 3% low and 37% (76 cases); Tauc gap 13% low and 23% (31 cases, and 1 with no value). Over amorphous materials of all sorts, they were 1% high and 2% for 50 bond lengths, and 1% high and 13% for 53 coordination numbers. No formation energy or thermal conductivity was compared.", "properties": {"density": {"bar": "met", "least_change_taken_as_resolved": "12%"}, "Young's modulus": {"bar": "missed, with an error in a change of 21% (23% among films), against a bar of 11% and 64% for predicting no change", "least_change_taken_as_resolved": "26%"}, "refractive index": {"bar": "missed, with an error in a change of 4.1% among films, against a bar of 3.5% and 19% for predicting no change", "least_change_taken_as_resolved": "7%"}, "dielectric constant κ": {"bar": "missed, with an error in a change of 37% (45% among films), against a bar of 15% and 90% for predicting no change", "least_change_taken_as_resolved": "57%"}, "Tauc gap": {"bar": "missed, with an error in a change of 23%, against a bar of 9% and 39% for predicting no change", "least_change_taken_as_resolved": "26%"}, "mean bond length": {"bar": "missed, with an error in a change of 2.7% among films, against a bar of 2% and 22% for predicting no change", "least_change_taken_as_resolved": "4%"}, "mean coordination number": {"bar": "missed, with an error in a change of 13% (15% among films), against a bar of 10% and 69% for predicting no change", "least_change_taken_as_resolved": "17%"}}}, "known_limit": "In the comparison with measurements, five of nine films with much La or Zr had a calculated κ of 1.6 to 1.8 times the measured one, though two of LaLuO₃ had a third too little. So a rise in κ that comes from adding either may not be real.", "atoms_in_the_cell": {"O": 68, "Ti": 19, "Zr": 15}, "density_g_per_cm3": 4.747, "youngs_modulus_gpa": 133.709, "mean_coordination": 6.147, "mean_bond_length_angstrom": 2.042, "formation_energy_ev_per_atom": -3.459, "bulk_modulus_gpa": 129.19, "shear_modulus_gpa": 50.361, "failures": [], "structure_from_the_learned_potential": {"cubic_cell_side_angstrom": 10.554, "positions_angstrom": {"O": [[6.375, 0.693, 4.515], [9.024, 6.525, 0.616], [1.101, 9.089, 6.372], [0.863, 10.389, 9.3], [6.631, 2.14, 6.621], [10.192, 1.478, 4.031], [3.465, 8.242, 0.946], [9.68, 9.952, 2.794], [3.501, 8.54, 5.021], [4.354, 4.281, 4.141], [10.395, 7.949, 4.327], [3.766, 1.137, 7.725], [9.85, 5.825, 2.983], [8.596, 10.188, 5.236], [3.162, 5.831, 2.169], [5.255, 4.678, 1.26], [7.927, 9.414, 10.035], [6.106, 0.461, 8.69], [6.452, 8.754, 4.876], [5.915, 4.55, 9.055], [7.959, 1.269, 2.088], [7.943, 8.141, 2.837], [2.632, 3.143, 1.742], [3.728, 3.239, 9.669], [5.259, 8.767, 9.669], [2.015, 10.33, 4.144], [7.202, 3.264, 4.26], [0.311, 6.287, 6.57], [3.839, 1.54, 4.976], [10.318, 8.74, 0.419], [7.366, 8.545, 7.432], [4.82, 2.101, 2.653], [10.429, 3.275, 9.116], [0.744, 5.758, 8.9], [1.361, 0.744, 1.625], [7.747, 6.46, 8.986], [6.628, 4.812, 6.401], [9.555, 4.155, 4.886], [4.958, 7.642, 2.752], [9.336, 1.004, 10.432], [7.604, 2.459, 9.123], [7.981, 3.89, 1.05], [1.766, 3.086, 4.19], [5.542, 6.892, 7.521], [4.224, 3.895, 7.108], [8.796, 4.836, 7.377], [5.107, 9.857, 6.605], [8.897, 0.208, 7.929], [1.295, 3.736, 6.654], [3.466, 0.074, 10.211], [1.746, 7.822, 9.796], [9.393, 2.479, 6.767], [5.629, 2.04, 0.097], [6.347, 9.992, 1.539], [3.023, 6.182, 6.894], [0.977, 6.005, 0.95], [3.772, 10.209, 2.418], [10.086, 8.035, 8.503], [3.162, 8.993, 7.755], [1.067, 1.036, 6.135], [6.909, 5.647, 2.904], [5.38, 6.523, 4.846], [10.32, 3.34, 2.157], [8.303, 6.646, 5.383], [1.552, 5.623, 4.35], [3.641, 5.947, 9.659], [1.47, 8.469, 2.307], [6.407, 7.185, 0.513]], "Ti": [[10.309, 6.191, 4.899], [4.288, 3.145, 0.764], [5.004, 8.062, 5.948], [7.519, 6.205, 7.101], [4.498, 5.449, 8.129], [0.293, 2.517, 5.396], [4.886, 5.596, 2.962], [7.026, 7.119, 4.122], [7.875, 3.508, 6.055], [2.693, 6.629, 0.433], [0.047, 4.506, 7.81], [4.316, 10.161, 8.724], [10.378, 6.918, 10.074], [9.773, 9.717, 9.23], [3.099, 8.761, 3.129], [9.224, 1.986, 8.654], [5.347, 8.51, 1.122], [5.478, 2.245, 4.318], [6.929, 8.167, 9.164]], "Zr": [[1.367, 4.621, 2.553], [7.075, 10.5, 6.584], [2.886, 4.505, 5.644], [0.028, 10.007, 4.865], [5.33, 2.485, 8.482], [10.029, 1.362, 1.872], [7.038, 5.298, 0.105], [7.221, 0.795, 0.111], [2.883, 10.466, 6.179], [9.928, 7.85, 2.251], [8.497, 4.219, 2.925], [1.557, 7.602, 7.667], [2.845, 1.466, 3.083], [1.866, 9.694, 0.403], [7.594, 10.156, 3.297]]}}, "structure_relaxed_by_dft": {"cubic_cell_side_angstrom": 10.559, "positions_angstrom": {"O": [[6.366, 0.677, 4.538], [9.015, 6.531, 0.626], [1.111, 9.107, 6.389], [0.871, 10.391, 9.314], [6.635, 2.159, 6.642], [10.192, 1.469, 4.046], [3.458, 8.231, 0.957], [9.675, 9.95, 2.799], [3.472, 8.568, 5.028], [4.372, 4.266, 4.118], [10.399, 7.947, 4.337], [3.779, 1.136, 7.723], [9.862, 5.81, 2.987], [8.595, 10.168, 5.241], [3.152, 5.821, 2.149], [5.246, 4.691, 1.226], [7.922, 9.434, 10.04], [6.114, 0.459, 8.684], [6.422, 8.733, 4.923], [5.944, 4.563, 9.042], [7.95, 1.262, 2.107], [7.936, 8.131, 2.86], [2.628, 3.144, 1.723], [3.727, 3.296, 9.632], [5.267, 8.778, 9.683], [2.006, 10.334, 4.132], [7.208, 3.233, 4.275], [0.339, 6.317, 6.562], [3.837, 1.535, 4.976], [10.317, 8.74, 0.43], [7.423, 8.537, 7.449], [4.814, 2.08, 2.648], [10.453, 3.281, 9.119], [0.757, 5.774, 8.907], [1.359, 0.749, 1.625], [7.777, 6.476, 8.993], [6.656, 4.846, 6.399], [9.546, 4.16, 4.897], [4.997, 7.611, 2.741], [9.338, 0.993, 10.45], [7.623, 2.453, 9.129], [7.963, 3.877, 1.059], [1.776, 3.082, 4.19], [5.579, 6.903, 7.548], [4.246, 3.903, 7.087], [8.831, 4.863, 7.379], [5.113, 9.83, 6.626], [8.921, 0.217, 7.938], [1.304, 3.763, 6.639], [3.483, 0.063, 10.207], [1.742, 7.834, 9.81], [9.408, 2.489, 6.776], [5.616, 2.055, 0.069], [6.339, 9.991, 1.548], [3.079, 6.222, 6.858], [0.964, 6.045, 0.963], [3.742, 10.202, 2.388], [10.089, 8.04, 8.52], [3.187, 8.973, 7.755], [1.074, 1.042, 6.141], [6.891, 5.619, 2.929], [5.316, 6.521, 4.869], [10.316, 3.327, 2.18], [8.287, 6.663, 5.359], [1.547, 5.62, 4.344], [3.674, 6.001, 9.639], [1.457, 8.466, 2.318], [6.414, 7.196, 0.502]], "Ti": [[10.307, 6.188, 4.904], [4.27, 3.162, 0.722], [4.94, 8.019, 5.981], [7.561, 6.24, 7.117], [4.526, 5.452, 8.123], [0.293, 2.515, 5.408], [4.884, 5.601, 2.937], [6.983, 7.139, 4.131], [7.879, 3.524, 6.062], [2.697, 6.63, 0.419], [0.069, 4.511, 7.817], [4.33, 10.16, 8.711], [10.378, 6.925, 10.085], [9.784, 9.726, 9.242], [3.056, 8.779, 3.158], [9.244, 1.982, 8.671], [5.335, 8.518, 1.106], [5.472, 2.235, 4.308], [6.937, 8.173, 9.18]], "Zr": [[1.345, 4.623, 2.548], [7.072, 10.483, 6.592], [2.916, 4.509, 5.628], [0.025, 10.0, 4.873], [5.344, 2.485, 8.461], [10.026, 1.349, 1.888], [7.051, 5.303, 0.106], [7.214, 0.809, 0.132], [2.881, 10.479, 6.18], [9.922, 7.845, 2.257], [8.484, 4.211, 2.937], [1.574, 7.61, 7.675], [2.841, 1.475, 3.07], [1.886, 9.708, 0.417], [7.591, 10.153, 3.312]]}}, "run_times": ["melt and quench on the learned potential PET-MAD-S 1.6 (with VASP's single points, to correct its pressure), 6 runs (99 to 102 atoms): 6,409 to 12,103 s each on 4 vCPUs (AMD EPYC).", "r²SCAN+rVV10 relaxation in VASP, 6 runs (99 to 102 atoms): 828 to 2,862 s each on 16 vCPUs (AMD EPYC, Intel Xeon).", "r²SCAN response to a field in VASP, 4 runs (99 to 102 atoms): 1,087 to 2,341 s each on 16 vCPUs (AMD EPYC, Intel Xeon).", "r²SCAN+rVV10 force constants in VASP, 4 runs (99 to 102 atoms): 510 to 1,235 s each on 16 vCPUs (AMD EPYC, Intel Xeon).", "r²SCAN+rVV10 elastic constants in VASP, 6 runs (99 to 102 atoms): 1,391 to 4,184 s each on 16 vCPUs (AMD EPYC).", "HSE06 levels in VASP, 4 runs (99 to 102 atoms): 283 to 403 s each on 16 vCPUs (AMD EPYC, Intel Xeon).", "r²SCAN optical spectrum in VASP, 4 runs (99 to 102 atoms): 512 to 1,194 s each on 16 vCPUs (AMD EPYC, Intel Xeon)."]}